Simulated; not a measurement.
{"material": "amorphous Ti₀.₉Ca₀.₁O₁.₉ on GaN", "family": "amorphous insulators on GaN and silicon carbide", "design": {"channel": "GaN", "host": "Ti", "guest": "Ca", "share": 0.1, "nitrogen": 0}, "what": "one periodic stack of amorphous Ti₀.₉Ca₀.₁O₁.₉ and GaN(0001), with two interfaces", "formula": "Ca4Ga120Ti34H18N120O81", "method": "Quenched from the melt with the learned potential PET-MAD, and partly relaxed in r²SCAN with the channel's inner planes held. The barriers use this stack's line-up, HSE06 edges for the channel, and dielectric-dependent PBE0 edges for the vibrating glass. The channel is two mirrored halves, whose backs are capped with hydrogen and face each other across a gap.", "check_against_measurements": {"summary": "Barriers for holes were compared with 18 photoemission values from three groups, mostly of simple oxides on GaN. A change of insulator within one group's values was 0.63 eV off, against 1.03 eV for predicting no change, but among the metal oxides alone it was hardly better than predicting no change. Barriers for electrons failed the same check (1.6 eV off, no better than no change), and oxynitrides, the interface's own dipole and the other properties are unchecked.", "properties": {"barrier for holes": {"bar": "missed, with an error in a change of 0.63 eV, where 0.5 was allowed and predicting no change gives 1.03", "least_change_taken_as_resolved": "0.65 eV"}}, "failed": {"barrier for electrons": "an error in a change of 1.63 eV, against a bar of 0.50 and 1.60 for predicting no change"}}, "known_limit": "Against 12 measured cases on GaN and SiC, ten of this method's conduction edges were within about 0.8 eV, as often high as low. MgO's was about 3 eV too low, and that of an oxide of Al and Ti 1.5 eV too high. So a change in the barrier for electrons between insulators was no better than predicting none.", "caveats": ["By our own rule, a cell is partly crystallised if its cations' strongest Bragg peak is over half a perfect crystal's. Glassy ones have 0.15 to 0.4 of it, and some lie between.", "The hybrid's gaps of these glasses can miss those of real films by about 2 eV either way. Silica's is 9.9 eV against a measured 8.9 (Afanas'ev and Stesmans, 2000), and MgO's barriers on GaN are 2.3 eV for holes and 0.1 for electrons, against a measured 1.2 and 2.8 (Supardan and colleagues, 2019)."], "against_photoemission": "This very pair wasn't compared. In the check's TiO₂ on GaN, the insulator's conduction edge over the channel's valence edge is 0.53 eV above one group's measured value, and the barrier for holes is 0.34 eV above one group's measured value. This design may miss by another amount.", "quench_ps": 13.8, "partly_crystallised": false, "strongest_bragg_peak_of_the_cations": 0.36, "barriers_ev": {"electrons": 0.694, "holes": 0.714}, "r2scan_gap_at_one_k_point_ev": 2.422, "largest_force_left_ev_angstrom": 0.216, "structure_from_learned_potential": {"lattice_angstrom": [[9.567, 5.524, 0.0], [-9.567, 5.524, 0.0], [0.0, 0.0, 46.979]], "sites_fractional": [["Ga", 0.9988, 0.4978, 0.597], ["Ga", 0.1676, 0.8372, 0.597], ["Ga", 0.9959, 0.9963, 0.5967], ["Ga", 0.1673, 0.3364, 0.5963], ["Ga", 0.3376, 0.668, 0.5958], ["Ga", 0.333, 0.1677, 0.5966], ["Ga", 0.4977, 0.4982, 0.597], ["Ga", 0.6669, 0.836, 0.5969], ["Ga", 0.4956, 0.9961, 0.5963], ["Ga", 0.665, 0.3329, 0.5992], ["Ga", 0.8348, 0.6655, 0.5978], ["Ga", 0.839, 0.1655, 0.5966], ["N", 0.1672, 0.6676, 0.585], ["N", 0.3326, 0.0026, 0.5825], ["N", 0.1642, 0.1659, 0.5846], ["N", 0.3346, 0.4999, 0.5822], ["N", 0.5018, 0.8344, 0.5821], ["N", 0.5011, 0.3333, 0.5834], ["N", 0.6671, 0.6665, 0.5852], ["N", 0.8324, 0.9982, 0.5822], ["N", 0.6679, 0.1661, 0.586], ["N", 0.8311, 0.4974, 0.584], ["N", 0.9986, 0.8308, 0.5829], ["N", 0.0006, 0.3347, 0.5824], ["Ga", 0.1666, 0.6668, 0.5424], ["Ga", 0.3331, 0.0003, 0.5416], ["Ga", 0.1662, 0.1664, 0.5423], ["Ga", 0.3337, 0.4999, 0.5414], ["Ga", 0.5006, 0.8336, 0.5414], ["Ga", 0.5006, 0.3334, 0.5421], ["Ga", 0.667, 0.6668, 0.5426], ["Ga", 0.8332, 0.9997, 0.5415], ["Ga", 0.6671, 0.167, 0.5429], ["Ga", 0.8327, 0.4995, 0.5424], ["Ga", 0.9997, 0.8328, 0.5419], ["Ga", 0.0002, 0.3336, 0.5415], ["N", 0.0, 0.5, 0.5283], ["N", 0.1667, 0.8333, 0.5283], ["N", 0.0, 0.0, 0.5283], ["N", 0.1667, 0.3333, 0.5283], ["N", 0.3333, 0.6667, 0.5283], ["N", 0.3333, 0.1667, 0.5283], ["N", 0.5, 0.5, 0.5283], ["N", 0.6667, 0.8333, 0.5283], ["N", 0.5, 0.0, 0.5283], ["N", 0.6667, 0.3333, 0.5283], ["N", 0.8333, 0.6667, 0.5283], ["N", 0.8333, 0.1667, 0.5283], ["Ga", 0.0, 0.5, 0.4867], ["Ga", 0.1667, 0.8333, 0.4867], ["Ga", 0.0, 0.0, 0.4867], ["Ga", 0.1667, 0.3333, 0.4867], ["Ga", 0.3333, 0.6667, 0.4867], ["Ga", 0.3333, 0.1667, 0.4867], ["Ga", 0.5, 0.5, 0.4867], ["Ga", 0.6667, 0.8333, 0.4867], ["Ga", 0.5, 0.0, 0.4867], ["Ga", 0.6667, 0.3333, 0.4867], ["Ga", 0.8333, 0.6667, 0.4867], ["Ga", 0.8333, 0.1667, 0.4867], ["N", 0.1667, 0.6667, 0.473], ["N", 0.3333, 1.0, 0.473], ["N", 0.1667, 0.1667, 0.473], ["N", 0.3333, 0.5, 0.473], ["N", 0.5, 0.8333, 0.473], ["N", 0.5, 0.3333, 0.473], ["N", 0.6667, 0.6667, 0.473], ["N", 0.8333, 1.0, 0.473], ["N", 0.6667, 0.1667, 0.473], ["N", 0.8333, 0.5, 0.473], ["N", 0.0, 0.8333, 0.473], ["N", 1.0, 0.3333, 0.473], ["Ga", 0.1667, 0.6667, 0.4314], ["Ga", 0.3333, 1.0, 0.4314], ["Ga", 0.1667, 0.1667, 0.4314], ["Ga", 0.3333, 0.5, 0.4314], ["Ga", 0.5, 0.8333, 0.4314], ["Ga", 0.5, 0.3333, 0.4314], ["Ga", 0.6667, 0.6667, 0.4314], ["Ga", 0.8333, 1.0, 0.4314], ["Ga", 0.6667, 0.1667, 0.4314], ["Ga", 0.8333, 0.5, 0.4314], ["Ga", 0.0, 0.8333, 0.4314], ["Ga", 1.0, 0.3333, 0.4314], ["N", 0.0, 0.5, 0.4178], ["N", 0.1667, 0.8333, 0.4178], ["N", 0.0, 0.0, 0.4178], ["N", 0.1667, 0.3333, 0.4178], ["N", 0.3333, 0.6667, 0.4178], ["N", 0.3333, 0.1667, 0.4178], ["N", 0.5, 0.5, 0.4178], ["N", 0.6667, 0.8333, 0.4178], ["N", 0.5, 0.0, 0.4178], ["N", 0.6667, 0.3333, 0.4178], ["N", 0.8333, 0.6667, 0.4178], ["N", 0.8333, 0.1667, 0.4178], ["Ga", 0.0, 0.5, 0.3761], ["Ga", 0.1667, 0.8333, 0.3761], ["Ga", 0.0, 0.0, 0.3761], ["Ga", 0.1667, 0.3333, 0.3761], ["Ga", 0.3333, 0.6667, 0.3761], ["Ga", 0.3333, 0.1667, 0.3761], ["Ga", 0.5, 0.5, 0.3761], ["Ga", 0.6667, 0.8333, 0.3761], ["Ga", 0.5, 0.0, 0.3761], ["Ga", 0.6667, 0.3333, 0.3761], ["Ga", 0.8333, 0.6667, 0.3761], ["Ga", 0.8333, 0.1667, 0.3761], ["N", 0.1667, 0.6667, 0.3625], ["N", 0.3333, 1.0, 0.3625], ["N", 0.1667, 0.1667, 0.3625], ["N", 0.3333, 0.5, 0.3625], ["N", 0.5, 0.8333, 0.3625], ["N", 0.5, 0.3333, 0.3625], ["N", 0.6667, 0.6667, 0.3625], ["N", 0.8333, 1.0, 0.3625], ["N", 0.6667, 0.1667, 0.3625], ["N", 0.8333, 0.5, 0.3625], ["N", 0.0, 0.8333, 0.3625], ["N", 1.0, 0.3333, 0.3625], ["H", 0.3333, 1.0, 0.3408], ["H", 0.1667, 0.1667, 0.3408], ["H", 0.3333, 0.5, 0.3408], ["H", 0.5, 0.8333, 0.3408], ["H", 0.6667, 0.6667, 0.3408], ["H", 0.6667, 0.1667, 0.3408], ["H", 0.8333, 0.5, 0.3408], ["H", 0.0, 0.8333, 0.3408], ["H", 1.0, 0.3333, 0.3408], ["Ga", 0.9935, 0.4969, 0.9986], ["Ga", 0.1649, 0.8377, 0.9984], ["Ga", 0.004, 0.0035, 0.0019], ["Ga", 0.166, 0.3361, 0.002], ["Ga", 0.3302, 0.6691, 0.9998], ["Ga", 0.3327, 0.171, 0.9999], ["Ga", 0.4973, 0.5039, 0.0017], ["Ga", 0.6631, 0.8333, 0.001], ["Ga", 0.4993, 0.0017, 0.0001], ["Ga", 0.6639, 0.3335, 0.9979], ["Ga", 0.8318, 0.6749, 0.9989], ["Ga", 0.8289, 0.1654, 1.0], ["N", 0.1605, 0.6666, 0.0118], ["N", 0.3322, 0.0032, 0.013], ["N", 0.1694, 0.1716, 0.0152], ["N", 0.3308, 0.505, 0.0148], ["N", 0.4967, 0.8348, 0.0144], ["N", 0.5006, 0.3367, 0.013], ["N", 0.6652, 0.6688, 0.0143], ["N", 0.833, 0.0002, 0.013], ["N", 0.6645, 0.1693, 0.0138], ["N", 0.829, 0.5039, 0.0117], ["N", 0.0002, 0.8341, 0.014], ["N", 0.9961, 0.3323, 0.0135], ["Ga", 0.1657, 0.6667, 0.0543], ["Ga", 0.3331, 0.0003, 0.0548], ["Ga", 0.1678, 0.1675, 0.056], ["Ga", 0.3332, 0.5011, 0.0558], ["Ga", 0.4993, 0.8334, 0.0555], ["Ga", 0.5005, 0.3335, 0.0549], ["Ga", 0.667, 0.667, 0.0555], ["Ga", 0.8334, 0.0002, 0.0551], ["Ga", 0.6662, 0.1672, 0.0551], ["Ga", 0.8324, 0.5005, 0.0542], ["Ga", 0.0003, 0.8328, 0.0552], ["Ga", 0.9993, 0.3332, 0.0551], ["N", 0.0, 0.5, 0.0689], ["N", 0.1667, 0.8333, 0.0689], ["N", 0.0, 0.0, 0.0689], ["N", 0.1667, 0.3333, 0.0689], ["N", 0.3333, 0.6667, 0.0689], ["N", 0.3333, 0.1667, 0.0689], ["N", 0.5, 0.5, 0.0689], ["N", 0.6667, 0.8333, 0.0689], ["N", 0.5, 0.0, 0.0689], ["N", 0.6667, 0.3333, 0.0689], ["N", 0.8333, 0.6667, 0.0689], ["N", 0.8333, 0.1667, 0.0689], ["Ga", 0.0, 0.5, 0.1106], ["Ga", 0.1667, 0.8333, 0.1106], ["Ga", 0.0, 0.0, 0.1106], ["Ga", 0.1667, 0.3333, 0.1106], ["Ga", 0.3333, 0.6667, 0.1106], ["Ga", 0.3333, 0.1667, 0.1106], ["Ga", 0.5, 0.5, 0.1106], ["Ga", 0.6667, 0.8333, 0.1106], ["Ga", 0.5, 0.0, 0.1106], ["Ga", 0.6667, 0.3333, 0.1106], ["Ga", 0.8333, 0.6667, 0.1106], ["Ga", 0.8333, 0.1667, 0.1106], ["N", 0.1667, 0.6667, 0.1242], ["N", 0.3333, 1.0, 0.1242], ["N", 0.1667, 0.1667, 0.1242], ["N", 0.3333, 0.5, 0.1242], ["N", 0.5, 0.8333, 0.1242], ["N", 0.5, 0.3333, 0.1242], ["N", 0.6667, 0.6667, 0.1242], ["N", 0.8333, 1.0, 0.1242], ["N", 0.6667, 0.1667, 0.1242], ["N", 0.8333, 0.5, 0.1242], ["N", 0.0, 0.8333, 0.1242], ["N", 1.0, 0.3333, 0.1242], ["Ga", 0.1667, 0.6667, 0.1659], ["Ga", 0.3333, 1.0, 0.1659], ["Ga", 0.1667, 0.1667, 0.1659], ["Ga", 0.3333, 0.5, 0.1659], ["Ga", 0.5, 0.8333, 0.1659], ["Ga", 0.5, 0.3333, 0.1659], ["Ga", 0.6667, 0.6667, 0.1659], ["Ga", 0.8333, 1.0, 0.1659], ["Ga", 0.6667, 0.1667, 0.1659], ["Ga", 0.8333, 0.5, 0.1659], ["Ga", 0.0, 0.8333, 0.1659], ["Ga", 1.0, 0.3333, 0.1659], ["N", 0.0, 0.5, 0.1795], ["N", 0.1667, 0.8333, 0.1795], ["N", 0.0, 0.0, 0.1795], ["N", 0.1667, 0.3333, 0.1795], ["N", 0.3333, 0.6667, 0.1795], ["N", 0.3333, 0.1667, 0.1795], ["N", 0.5, 0.5, 0.1795], ["N", 0.6667, 0.8333, 0.1795], ["N", 0.5, 0.0, 0.1795], ["N", 0.6667, 0.3333, 0.1795], ["N", 0.8333, 0.6667, 0.1795], ["N", 0.8333, 0.1667, 0.1795], ["Ga", 0.0, 0.5, 0.2211], ["Ga", 0.1667, 0.8333, 0.2211], ["Ga", 0.0, 0.0, 0.2211], ["Ga", 0.1667, 0.3333, 0.2211], ["Ga", 0.3333, 0.6667, 0.2211], ["Ga", 0.3333, 0.1667, 0.2211], ["Ga", 0.5, 0.5, 0.2211], ["Ga", 0.6667, 0.8333, 0.2211], ["Ga", 0.5, 0.0, 0.2211], ["Ga", 0.6667, 0.3333, 0.2211], ["Ga", 0.8333, 0.6667, 0.2211], ["Ga", 0.8333, 0.1667, 0.2211], ["N", 0.1667, 0.6667, 0.2348], ["N", 0.3333, 1.0, 0.2348], ["N", 0.1667, 0.1667, 0.2348], ["N", 0.3333, 0.5, 0.2348], ["N", 0.5, 0.8333, 0.2348], ["N", 0.5, 0.3333, 0.2348], ["N", 0.6667, 0.6667, 0.2348], ["N", 0.8333, 1.0, 0.2348], ["N", 0.6667, 0.1667, 0.2348], ["N", 0.8333, 0.5, 0.2348], ["N", 0.0, 0.8333, 0.2348], ["N", 1.0, 0.3333, 0.2348], ["H", 0.3333, 1.0, 0.2565], ["H", 0.1667, 0.1667, 0.2565], ["H", 0.3333, 0.5, 0.2565], ["H", 0.5, 0.8333, 0.2565], ["H", 0.6667, 0.6667, 0.2565], ["H", 0.6667, 0.1667, 0.2565], ["H", 0.8333, 0.5, 0.2565], ["H", 0.0, 0.8333, 0.2565], ["H", 1.0, 0.3333, 0.2565], ["O", 0.2747, 0.6465, 0.8404], ["Ti", 0.1375, 0.0027, 0.7207], ["Ti", 0.7083, 0.3049, 0.811], ["Ti", 0.0951, 0.5711, 0.8299], ["Ti", 0.9919, 0.8281, 0.6605], ["O", 0.9576, 0.9525, 0.6349], ["O", 0.1707, 0.4453, 0.6832], ["O", 0.5866, 0.7038, 0.8219], ["O", 0.9371, 0.1339, 0.8709], ["O", 0.8775, 0.7324, 0.7884], ["O", 0.9858, 0.6545, 0.6812], ["Ti", 0.4886, 0.6997, 0.7552], ["O", 0.1903, 0.3418, 0.9634], ["O", 0.3783, 0.4336, 0.8044], ["Ti", 0.3247, 0.9808, 0.6603], ["Ca", 0.7305, 0.6153, 0.8252], ["Ti", 0.4116, 0.5908, 0.8249], ["O", 0.4282, 0.9365, 0.6327], ["O", 0.2738, 0.0158, 0.7398], ["Ti", 0.488, 0.4129, 0.7781], ["O", 0.8432, 0.0964, 0.7398], ["O", 0.0602, 0.0249, 0.9649], ["O", 0.0977, 0.3601, 0.7385], ["O", 0.8317, 0.7341, 0.9618], ["O", 0.4231, 0.5238, 0.8634], ["Ti", 0.8345, 0.9941, 0.6609], ["O", 0.4668, 0.1584, 0.6784], ["O", 0.4978, 0.9927, 0.9608], ["O", 0.4835, 0.3342, 0.9128], ["O", 0.5954, 0.388, 0.8074], ["O", 0.6672, 0.906, 0.6872], ["Ti", 0.8139, 0.7523, 0.7539], ["O", 0.3406, 0.5757, 0.734], ["Ti", 0.6738, 0.96, 0.724], ["O", 0.1046, 0.7079, 0.8046], ["O", 0.3693, 0.8702, 0.6816], ["O", 0.8638, 0.4695, 0.7947], ["O", 0.6366, 0.1401, 0.9174], ["O", 0.6693, 0.8677, 0.6359], ["O", 0.3809, 0.6696, 0.6337], ["Ti", 0.823, 0.7895, 0.9271], ["O", 0.6307, 0.1606, 0.7905], ["Ti", 0.6622, 0.204, 0.6781], ["Ti", 0.9755, 0.6315, 0.778], ["Ti", 0.2602, 0.3535, 0.7196], ["O", 0.5015, 0.8724, 0.7425], ["O", 0.6555, 0.1252, 0.713], ["O", 0.7911, 0.1463, 0.9611], ["O", 0.3515, 0.1749, 0.6362], ["Ti", 0.6388, 0.9886, 0.9359], ["O", 0.3432, 0.025, 0.92], ["O", 0.1124, 0.6184, 0.7513], ["O", 0.5867, 0.5922, 0.7659], ["Ti", 0.4864, 0.6699, 0.9424], ["O", 0.4717, 0.4674, 0.6363], ["O", 0.1824, 0.8628, 0.9587], ["O", 0.6633, 0.0832, 0.6559], ["Ti", 0.3412, 0.5096, 0.6602], ["O", 0.6713, 0.5155, 0.8702], ["O", 0.7723, 0.2698, 0.846], ["O", 0.8383, 0.3944, 0.9006], ["O", 0.3681, 0.6558, 0.785], ["Ti", 0.8278, 0.3077, 0.9389], ["Ti", 0.5019, 0.8349, 0.659], ["Ca", 0.2186, 0.6635, 0.7046], ["Ti", 0.1871, 0.5202, 0.7661], ["O", 0.1031, 0.461, 0.7998], ["O", 0.692, 0.4219, 0.6895], ["O", 0.8707, 0.3468, 0.6803], ["O", 0.1594, 0.8697, 0.6355], ["O", 0.6546, 0.3068, 0.9579], ["O", 0.9476, 0.4445, 0.9608], ["O", 0.3854, 0.3886, 0.685], ["Ti", 0.5008, 0.1926, 0.9315], ["O", 0.4312, 0.6706, 0.6816], ["O", 0.3494, 0.1941, 0.9593], ["O", 0.0082, 0.9393, 0.913], ["O", 0.4904, 0.8319, 0.9186], ["O", 0.1608, 0.9414, 0.684], ["O", 0.9108, 0.1665, 0.6328], ["Ti", 0.3102, 0.3386, 0.9399], ["O", 0.9489, 0.5996, 0.8513], ["O", 0.8595, 0.656, 0.6374], ["O", 0.9445, 0.2553, 0.9154], ["O", 0.7959, 0.9648, 0.9203], ["Ti", 0.5237, 0.505, 0.8916], ["O", 0.6896, 0.814, 0.7421], ["Ti", 0.8582, 0.5098, 0.662], ["O", 0.1793, 0.379, 0.6346], ["Ti", 0.7314, 0.4253, 0.729], ["O", 0.5775, 0.3327, 0.7492], ["O", 0.4788, 0.5192, 0.963], ["O", 0.9726, 0.8886, 0.74], ["Ti", 0.1622, 0.0156, 0.9373], ["O", 0.3629, 0.4996, 0.9168], ["Ti", 0.9189, 0.2568, 0.7215], ["Ti", 0.4795, 0.3222, 0.6589], ["O", 0.6299, 0.8223, 0.962], ["O", 0.2121, 0.7277, 0.9092], ["O", 0.3445, 0.34, 0.7499], ["Ti", 0.9722, 0.1054, 0.9064], ["O", 0.1781, 0.1913, 0.9174], ["O", 0.8504, 0.3624, 0.7369], ["O", 0.0526, 0.4301, 0.8616], ["O", 0.1563, 0.1735, 0.712], ["Ca", 0.2531, 0.573, 0.8866], ["Ti", 0.3158, 0.8374, 0.9348], ["Ti", 0.8963, 0.2845, 0.8737], ["O", 0.8897, 0.8811, 0.6818], ["Ca", 0.4941, 0.0871, 0.7514], ["O", 0.8381, 0.6073, 0.7407], ["Ti", 0.01, 0.3233, 0.6578], ["Ti", 0.8452, 0.5465, 0.8829], ["O", 0.9365, 0.1657, 0.6844], ["O", 0.971, 0.4619, 0.6361], ["O", 0.8743, 0.6792, 0.9078], ["O", 0.6546, 0.3491, 0.6392], ["O", 0.6275, 0.6703, 0.9133], ["O", 0.3368, 0.6858, 0.9598]]}, "structure_after_r2scan": {"lattice_angstrom": [[9.567, 5.524, 0.0], [-9.567, 5.524, 0.0], [0.0, 0.0, 46.979]], "sites_fractional": [["Ga", 0.0005, 0.5, 0.5971], ["Ga", 0.1672, 0.8367, 0.5973], ["Ga", 0.9957, 0.9961, 0.5969], ["Ga", 0.1669, 0.337, 0.5964], ["Ga", 0.3376, 0.6685, 0.5965], ["Ga", 0.3321, 0.1668, 0.5962], ["Ga", 0.4961, 0.4981, 0.5973], ["Ga", 0.6672, 0.8356, 0.5971], ["Ga", 0.4947, 0.9956, 0.5964], ["Ga", 0.6642, 0.3355, 0.5987], ["Ga", 0.8349, 0.6661, 0.5978], ["Ga", 0.8388, 0.1655, 0.5972], ["N", 0.1686, 0.6689, 0.5847], ["N", 0.332, 0.0019, 0.5825], ["N", 0.1638, 0.1663, 0.5846], ["N", 0.334, 0.5008, 0.5824], ["N", 0.5023, 0.8344, 0.5824], ["N", 0.4996, 0.3336, 0.5833], ["N", 0.6662, 0.6658, 0.5853], ["N", 0.8322, 0.9985, 0.5825], ["N", 0.6673, 0.167, 0.5864], ["N", 0.8318, 0.4981, 0.584], ["N", 0.9989, 0.8314, 0.583], ["N", 0.9999, 0.3348, 0.5827], ["Ga", 0.167, 0.6672, 0.5425], ["Ga", 0.3329, 0.0001, 0.5416], ["Ga", 0.166, 0.1665, 0.5424], ["Ga", 0.3336, 0.5002, 0.5416], ["Ga", 0.5006, 0.8334, 0.5416], ["Ga", 0.5003, 0.3336, 0.542], ["Ga", 0.6667, 0.6667, 0.5427], ["Ga", 0.8331, 0.9997, 0.5417], ["Ga", 0.667, 0.1671, 0.543], ["Ga", 0.833, 0.4997, 0.5424], ["Ga", 0.9998, 0.8329, 0.542], ["Ga", 0.0001, 0.3337, 0.5418], ["N", 0.0, 0.5, 0.5283], ["N", 0.1667, 0.8333, 0.5283], ["N", 0.0, 0.0, 0.5283], ["N", 0.1667, 0.3333, 0.5283], ["N", 0.3333, 0.6667, 0.5283], ["N", 0.3333, 0.1667, 0.5283], ["N", 0.5, 0.5, 0.5283], ["N", 0.6667, 0.8333, 0.5283], ["N", 0.5, 0.0, 0.5283], ["N", 0.6667, 0.3333, 0.5283], ["N", 0.8333, 0.6667, 0.5283], ["N", 0.8333, 0.1667, 0.5283], ["Ga", 0.0, 0.5, 0.4867], ["Ga", 0.1667, 0.8333, 0.4867], ["Ga", 0.0, 0.0, 0.4867], ["Ga", 0.1667, 0.3333, 0.4867], ["Ga", 0.3333, 0.6667, 0.4867], ["Ga", 0.3333, 0.1667, 0.4867], ["Ga", 0.5, 0.5, 0.4867], ["Ga", 0.6667, 0.8333, 0.4867], ["Ga", 0.5, 0.0, 0.4867], ["Ga", 0.6667, 0.3333, 0.4867], ["Ga", 0.8333, 0.6667, 0.4867], ["Ga", 0.8333, 0.1667, 0.4867], ["N", 0.1667, 0.6667, 0.473], ["N", 0.3333, 1.0, 0.473], ["N", 0.1667, 0.1667, 0.473], ["N", 0.3333, 0.5, 0.473], ["N", 0.5, 0.8333, 0.473], ["N", 0.5, 0.3333, 0.473], ["N", 0.6667, 0.6667, 0.473], ["N", 0.8333, 1.0, 0.473], ["N", 0.6667, 0.1667, 0.473], ["N", 0.8333, 0.5, 0.473], ["N", 0.0, 0.8333, 0.473], ["N", 1.0, 0.3333, 0.473], ["Ga", 0.1667, 0.6667, 0.4314], ["Ga", 0.3333, 1.0, 0.4314], ["Ga", 0.1667, 0.1667, 0.4314], ["Ga", 0.3333, 0.5, 0.4314], ["Ga", 0.5, 0.8333, 0.4314], ["Ga", 0.5, 0.3333, 0.4314], ["Ga", 0.6667, 0.6667, 0.4314], ["Ga", 0.8333, 1.0, 0.4314], ["Ga", 0.6667, 0.1667, 0.4314], ["Ga", 0.8333, 0.5, 0.4314], ["Ga", 0.0, 0.8333, 0.4314], ["Ga", 1.0, 0.3333, 0.4314], ["N", 0.0, 0.5, 0.4178], ["N", 0.1667, 0.8333, 0.4178], ["N", 0.0, 0.0, 0.4178], ["N", 0.1667, 0.3333, 0.4178], ["N", 0.3333, 0.6667, 0.4178], ["N", 0.3333, 0.1667, 0.4178], ["N", 0.5, 0.5, 0.4178], ["N", 0.6667, 0.8333, 0.4178], ["N", 0.5, 0.0, 0.4178], ["N", 0.6667, 0.3333, 0.4178], ["N", 0.8333, 0.6667, 0.4178], ["N", 0.8333, 0.1667, 0.4178], ["Ga", 0.0, 0.5, 0.3761], ["Ga", 0.1667, 0.8333, 0.3761], ["Ga", 0.0, 0.0, 0.3761], ["Ga", 0.1667, 0.3333, 0.3761], ["Ga", 0.3333, 0.6667, 0.3761], ["Ga", 0.3333, 0.1667, 0.3761], ["Ga", 0.5, 0.5, 0.3761], ["Ga", 0.6667, 0.8333, 0.3761], ["Ga", 0.5, 0.0, 0.3761], ["Ga", 0.6667, 0.3333, 0.3761], ["Ga", 0.8333, 0.6667, 0.3761], ["Ga", 0.8333, 0.1667, 0.3761], ["N", 0.1667, 0.6667, 0.3625], ["N", 0.3333, 1.0, 0.3625], ["N", 0.1667, 0.1667, 0.3625], ["N", 0.3333, 0.5, 0.3625], ["N", 0.5, 0.8333, 0.3625], ["N", 0.5, 0.3333, 0.3625], ["N", 0.6667, 0.6667, 0.3625], ["N", 0.8333, 1.0, 0.3625], ["N", 0.6667, 0.1667, 0.3625], ["N", 0.8333, 0.5, 0.3625], ["N", 0.0, 0.8333, 0.3625], ["N", 1.0, 0.3333, 0.3625], ["H", 0.3333, 1.0, 0.3408], ["H", 0.1667, 0.1667, 0.3408], ["H", 0.3333, 0.5, 0.3408], ["H", 0.5, 0.8333, 0.3408], ["H", 0.6667, 0.6667, 0.3408], ["H", 0.6667, 0.1667, 0.3408], ["H", 0.8333, 0.5, 0.3408], ["H", 0.0, 0.8333, 0.3408], ["H", 1.0, 0.3333, 0.3408], ["Ga", 0.9948, 0.4942, 0.9986], ["Ga", 0.1665, 0.8352, 0.9988], ["Ga", 0.0059, 0.0017, 0.0018], ["Ga", 0.1682, 0.3341, 0.0019], ["Ga", 0.3324, 0.6672, 0.0], ["Ga", 0.334, 0.1683, 0.0001], ["Ga", 0.4993, 0.5018, 0.0023], ["Ga", 0.6648, 0.8318, 0.0013], ["Ga", 0.5009, 0.9999, 0.9999], ["Ga", 0.6658, 0.331, 0.998], ["Ga", 0.8334, 0.6729, 0.9993], ["Ga", 0.8302, 0.1628, 0.0002], ["N", 0.1621, 0.6641, 0.0118], ["N", 0.3339, 0.0011, 0.0131], ["N", 0.171, 0.1697, 0.0152], ["N", 0.3325, 0.5032, 0.0149], ["N", 0.4985, 0.8336, 0.0144], ["N", 0.5023, 0.3344, 0.0132], ["N", 0.6671, 0.6676, 0.0145], ["N", 0.8351, 0.9983, 0.0132], ["N", 0.6661, 0.1672, 0.0139], ["N", 0.8306, 0.5017, 0.0117], ["N", 0.002, 0.8324, 0.0142], ["N", 0.9979, 0.3301, 0.0134], ["Ga", 0.1658, 0.6663, 0.0544], ["Ga", 0.3334, 0.0001, 0.0548], ["Ga", 0.1679, 0.1673, 0.0559], ["Ga", 0.3332, 0.5009, 0.0558], ["Ga", 0.4995, 0.8335, 0.0554], ["Ga", 0.5007, 0.333, 0.055], ["Ga", 0.6673, 0.667, 0.0556], ["Ga", 0.8337, 0.0, 0.0552], ["Ga", 0.6662, 0.1668, 0.0551], ["Ga", 0.8325, 0.5002, 0.0542], ["Ga", 0.0005, 0.8327, 0.0553], ["Ga", 0.9996, 0.3329, 0.0551], ["N", 0.0, 0.5, 0.0689], ["N", 0.1667, 0.8333, 0.0689], ["N", 0.0, 0.0, 0.0689], ["N", 0.1667, 0.3333, 0.0689], ["N", 0.3333, 0.6667, 0.0689], ["N", 0.3333, 0.1667, 0.0689], ["N", 0.5, 0.5, 0.0689], ["N", 0.6667, 0.8333, 0.0689], ["N", 0.5, 0.0, 0.0689], ["N", 0.6667, 0.3333, 0.0689], ["N", 0.8333, 0.6667, 0.0689], ["N", 0.8333, 0.1667, 0.0689], ["Ga", 0.0, 0.5, 0.1106], ["Ga", 0.1667, 0.8333, 0.1106], ["Ga", 0.0, 0.0, 0.1106], ["Ga", 0.1667, 0.3333, 0.1106], ["Ga", 0.3333, 0.6667, 0.1106], ["Ga", 0.3333, 0.1667, 0.1106], ["Ga", 0.5, 0.5, 0.1106], ["Ga", 0.6667, 0.8333, 0.1106], ["Ga", 0.5, 0.0, 0.1106], ["Ga", 0.6667, 0.3333, 0.1106], ["Ga", 0.8333, 0.6667, 0.1106], ["Ga", 0.8333, 0.1667, 0.1106], ["N", 0.1667, 0.6667, 0.1242], ["N", 0.3333, 1.0, 0.1242], ["N", 0.1667, 0.1667, 0.1242], ["N", 0.3333, 0.5, 0.1242], ["N", 0.5, 0.8333, 0.1242], ["N", 0.5, 0.3333, 0.1242], ["N", 0.6667, 0.6667, 0.1242], ["N", 0.8333, 1.0, 0.1242], ["N", 0.6667, 0.1667, 0.1242], ["N", 0.8333, 0.5, 0.1242], ["N", 0.0, 0.8333, 0.1242], ["N", 1.0, 0.3333, 0.1242], ["Ga", 0.1667, 0.6667, 0.1659], ["Ga", 0.3333, 1.0, 0.1659], ["Ga", 0.1667, 0.1667, 0.1659], ["Ga", 0.3333, 0.5, 0.1659], ["Ga", 0.5, 0.8333, 0.1659], ["Ga", 0.5, 0.3333, 0.1659], ["Ga", 0.6667, 0.6667, 0.1659], ["Ga", 0.8333, 1.0, 0.1659], ["Ga", 0.6667, 0.1667, 0.1659], ["Ga", 0.8333, 0.5, 0.1659], ["Ga", 0.0, 0.8333, 0.1659], ["Ga", 1.0, 0.3333, 0.1659], ["N", 0.0, 0.5, 0.1795], ["N", 0.1667, 0.8333, 0.1795], ["N", 0.0, 0.0, 0.1795], ["N", 0.1667, 0.3333, 0.1795], ["N", 0.3333, 0.6667, 0.1795], ["N", 0.3333, 0.1667, 0.1795], ["N", 0.5, 0.5, 0.1795], ["N", 0.6667, 0.8333, 0.1795], ["N", 0.5, 0.0, 0.1795], ["N", 0.6667, 0.3333, 0.1795], ["N", 0.8333, 0.6667, 0.1795], ["N", 0.8333, 0.1667, 0.1795], ["Ga", 0.0, 0.5, 0.2211], ["Ga", 0.1667, 0.8333, 0.2211], ["Ga", 0.0, 0.0, 0.2211], ["Ga", 0.1667, 0.3333, 0.2211], ["Ga", 0.3333, 0.6667, 0.2211], ["Ga", 0.3333, 0.1667, 0.2211], ["Ga", 0.5, 0.5, 0.2211], ["Ga", 0.6667, 0.8333, 0.2211], ["Ga", 0.5, 0.0, 0.2211], ["Ga", 0.6667, 0.3333, 0.2211], ["Ga", 0.8333, 0.6667, 0.2211], ["Ga", 0.8333, 0.1667, 0.2211], ["N", 0.1667, 0.6667, 0.2348], ["N", 0.3333, 1.0, 0.2348], ["N", 0.1667, 0.1667, 0.2348], ["N", 0.3333, 0.5, 0.2348], ["N", 0.5, 0.8333, 0.2348], ["N", 0.5, 0.3333, 0.2348], ["N", 0.6667, 0.6667, 0.2348], ["N", 0.8333, 1.0, 0.2348], ["N", 0.6667, 0.1667, 0.2348], ["N", 0.8333, 0.5, 0.2348], ["N", 0.0, 0.8333, 0.2348], ["N", 1.0, 0.3333, 0.2348], ["H", 0.3333, 1.0, 0.2565], ["H", 0.1667, 0.1667, 0.2565], ["H", 0.3333, 0.5, 0.2565], ["H", 0.5, 0.8333, 0.2565], ["H", 0.6667, 0.6667, 0.2565], ["H", 0.6667, 0.1667, 0.2565], ["H", 0.8333, 0.5, 0.2565], ["H", 0.0, 0.8333, 0.2565], ["H", 1.0, 0.3333, 0.2565], ["O", 0.304, 0.647, 0.8411], ["Ti", 0.1505, 0.0048, 0.7209], ["Ti", 0.7396, 0.2987, 0.8103], ["Ti", 0.1233, 0.5663, 0.8313], ["Ti", 0.9913, 0.8208, 0.6608], ["O", 0.9585, 0.952, 0.6351], ["O", 0.1654, 0.4444, 0.684], ["O", 0.6111, 0.6925, 0.8254], ["O", 0.9575, 0.1338, 0.8714], ["O", 0.9028, 0.7208, 0.7876], ["O", 0.977, 0.6533, 0.6807], ["Ti", 0.5229, 0.6946, 0.756], ["O", 0.1982, 0.3357, 0.9637], ["O", 0.4128, 0.4267, 0.8038], ["Ti", 0.3245, 0.9781, 0.6602], ["Ca", 0.7699, 0.622, 0.827], ["Ti", 0.4369, 0.5802, 0.8258], ["O", 0.4251, 0.9318, 0.6324], ["O", 0.2875, 0.0123, 0.739], ["Ti", 0.5306, 0.4093, 0.7794], ["O", 0.8629, 0.0853, 0.741], ["O", 0.0631, 0.0179, 0.965], ["O", 0.1485, 0.356, 0.7462], ["O", 0.8346, 0.7273, 0.9619], ["O", 0.4316, 0.5071, 0.8641], ["Ti", 0.8366, 0.9879, 0.6602], ["O", 0.4693, 0.1588, 0.6782], ["O", 0.5011, 0.9903, 0.9605], ["O", 0.4907, 0.3262, 0.9139], ["O", 0.6382, 0.3933, 0.8092], ["O", 0.6725, 0.8982, 0.6885], ["Ti", 0.836, 0.7354, 0.7531], ["O", 0.3768, 0.5619, 0.7355], ["Ti", 0.6909, 0.9555, 0.7247], ["O", 0.1252, 0.6991, 0.8066], ["O", 0.3701, 0.8684, 0.682], ["O", 0.8967, 0.4513, 0.791], ["O", 0.642, 0.1327, 0.9177], ["O", 0.6712, 0.8621, 0.6363], ["O", 0.3782, 0.668, 0.6345], ["Ti", 0.8302, 0.7807, 0.927], ["O", 0.6462, 0.1462, 0.7927], ["Ti", 0.6582, 0.1884, 0.6809], ["Ti", 0.0044, 0.6226, 0.778], ["Ti", 0.304, 0.3545, 0.7236], ["O", 0.5214, 0.8601, 0.7444], ["O", 0.6514, 0.1099, 0.7154], ["O", 0.7936, 0.1373, 0.9614], ["O", 0.3484, 0.1681, 0.6359], ["Ti", 0.647, 0.9797, 0.9358], ["O", 0.3464, 0.0166, 0.9203], ["O", 0.1483, 0.6144, 0.7536], ["O", 0.6244, 0.5888, 0.7671], ["Ti", 0.4917, 0.6617, 0.9428], ["O", 0.4625, 0.4633, 0.6364], ["O", 0.187, 0.8568, 0.9593], ["O", 0.6463, 0.0595, 0.6584], ["Ti", 0.337, 0.5072, 0.6605], ["O", 0.6846, 0.5091, 0.8714], ["O", 0.8019, 0.2699, 0.8457], ["O", 0.8476, 0.3849, 0.9011], ["O", 0.4038, 0.6511, 0.7865], ["Ti", 0.833, 0.3001, 0.939], ["Ti", 0.5036, 0.8365, 0.6593], ["Ca", 0.2435, 0.6641, 0.7069], ["Ti", 0.2232, 0.517, 0.7694], ["O", 0.1401, 0.456, 0.8035], ["O", 0.71, 0.4153, 0.6932], ["O", 0.8464, 0.3272, 0.6713], ["O", 0.1585, 0.8656, 0.6359], ["O", 0.6598, 0.2997, 0.9583], ["O", 0.9509, 0.4372, 0.961], ["O", 0.3877, 0.3836, 0.6855], ["Ti", 0.5075, 0.1807, 0.9322], ["O", 0.431, 0.6676, 0.6823], ["O", 0.3532, 0.186, 0.9598], ["O", 0.0151, 0.9328, 0.9131], ["O", 0.4944, 0.8237, 0.9188], ["O", 0.1652, 0.9446, 0.684], ["O", 0.9044, 0.163, 0.6337], ["Ti", 0.3179, 0.332, 0.9401], ["O", 0.9562, 0.5907, 0.8513], ["O", 0.8563, 0.6564, 0.637], ["O", 0.9502, 0.2446, 0.9164], ["O", 0.8007, 0.9562, 0.9203], ["Ti", 0.5351, 0.4945, 0.8924], ["O", 0.7143, 0.8065, 0.7419], ["Ti", 0.8531, 0.5049, 0.6609], ["O", 0.1768, 0.3769, 0.6348], ["Ti", 0.7781, 0.4121, 0.7293], ["O", 0.6339, 0.3299, 0.7527], ["O", 0.4859, 0.5143, 0.9636], ["O", 0.9911, 0.8801, 0.7398], ["Ti", 0.1681, 0.0091, 0.9377], ["O", 0.3731, 0.4945, 0.9174], ["Ti", 0.9835, 0.2381, 0.7235], ["Ti", 0.4762, 0.3165, 0.6576], ["O", 0.6338, 0.8193, 0.9623], ["O", 0.2147, 0.7196, 0.9101], ["O", 0.3959, 0.3213, 0.7493], ["Ti", 0.9824, 0.0986, 0.907], ["O", 0.1852, 0.1843, 0.9178], ["O", 0.9066, 0.3502, 0.7284], ["O", 0.0782, 0.4362, 0.8647], ["O", 0.1563, 0.1767, 0.7167], ["Ca", 0.2838, 0.587, 0.8873], ["Ti", 0.3202, 0.8314, 0.9352], ["Ti", 0.9195, 0.2846, 0.8746], ["O", 0.8936, 0.8806, 0.6822], ["Ca", 0.5058, 0.0783, 0.7535], ["O", 0.8779, 0.5974, 0.7408], ["Ti", 0.0089, 0.3258, 0.6577], ["Ti", 0.8579, 0.5389, 0.8835], ["O", 0.9452, 0.1674, 0.6849], ["O", 0.9863, 0.479, 0.6362], ["O", 0.8858, 0.6718, 0.9085], ["O", 0.6498, 0.3616, 0.6387], ["O", 0.6353, 0.6621, 0.914], ["O", 0.3426, 0.6796, 0.9603]]}, "definitions": "The barrier for holes is the channel's valence edge less the insulator's, and that for electrons is the insulator's conduction edge less the channel's. By our own rule, the glass's valence edge passes over one filled level for every 20 anions, which in oxides usually puts it 0.2 to 0.7 eV under the highest, and with nitrogen can put it further. Its conduction edge passes over up to as many empty levels that are spread over fewer than ten atoms.", "run_times": ["r²SCAN and HSE06 on the channel's crystal (4 atoms): 11 s on 16 vCPUs (Intel Xeon).", "melt, quench and vibrations of the glass with PET-MAD, 6 runs (107 atoms): 1,808 to 2,379 s each on 4 vCPUs (AMD EPYC).", "r²SCAN relaxation of the glass in the DFT code, 6 runs (107 atoms): 238 to 727 s each on 16 vCPUs (Intel Xeon).", "levels of the glass in the DFT code, once with HSE06 and twice with dielectric-dependent PBE0, 6 runs (107 atoms): 481 to 1,075 s each on 16 vCPUs (Intel Xeon).", "melt and quench of the insulator on the channel with PET-MAD, 10 runs (287 atoms): 1,204 to 1,695 s each on 16 vCPUs (AMD EPYC).", "r²SCAN relaxation of the stack in the DFT code, 10 runs (377 atoms): 394 to 1,107 s each on 16 vCPUs (Intel Xeon)."]}